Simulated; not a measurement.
{"subject": "Diffusion of one Mo adatom on Cu(111) with W in a quarter of its top layer", "series": ["Adatoms on Cu(111) with W in a quarter of its top layer, in which the adatom changes", "Mo adatoms on Cu(111), with a solute in a quarter of its top layer, in which the solute changes"], "substrate": "The cell has Cu₆₀W₄ and one adatom, in 10.08 × 10.08 Å at 60°, and is 21.7 Å high. It was cut from the fcc crystal (a = 3.564 Å in PBEsol), with close-packed rows along x, and its lowest 32 atoms are held. The added element's arrangement is a chosen model, p(2×2), and wasn't compared with others, such as mixed, clustered or misfitted ones. In PBEsol the slab's moments of over 0.3 μB are all parallel. The clean slab was relaxed in each semilocal method, also from one random shake, which found nothing lower by over 0.02 eV. No other reconstruction was tried, whatever the real face does.", "method": {"PBEsol": "Plane-wave PAW in the DFT code, with a cutoff of 420 eV (the middle of a smooth one), 3 × 3 k-points centred on Γ, Gaussian smearing of 0.15 eV extrapolated to zero, and a dipole correction. Spin is collinear, with a free moment. Each site and saddle is converged to 0.03 eV/Å on DFT's own forces, and each saddle's DFT curvature along its path is negative or nearly zero, unless a doubt says otherwise. Forces had an SCF tolerance of 1e-6 eV an atom, which is looser than the default. Each energy had the default, and the program's search for lower electronic states. In a magnetic slab that search keeps the order of the slab's moments.", "r²SCAN+rVV10": "Converged in the same way at its own lattice constant (-0.1%), with a cutoff of 450 eV. PBEsol's points didn't give its barriers, so it had a search of its own, from those paths.", "RPBE": "Converged in the same way at its own lattice constant (+3.1%), with a cutoff of 420 eV. PBEsol's points didn't give its barriers, so it had a search of its own, from those paths.", "search": "The learned potential PET-MAD-S v1.6.0 and then PET-OMAD-S v1.0.0, corrected to this case's 42 PBEsol points, proposed the structures. From 10 unlike places it found 4 sites and traced 7 paths between sites, and 6 exchanges with one surface atom, of which DFT followed the lowest if it came within about 0.6 eV of the hops. Every energy here is DFT's, but which sites a saddle joins, and the stability of each point in other directions, rest on that corrected potential.", "left_out": "The energies have no zero-point or thermal part, and no spin–orbit coupling. The cell is neutral, and the surface has no defects but those named."}, "known_errors": ["No measurement on a strained, capped, alloyed or partly covered metal was compared. Against 87 measured barriers on flat faces, mostly of metals, r²SCAN+rVV10's median error is 26% (0.08 eV), more often too high than too low, which misses our mark of 20%. Between cases that share an adatom or a substrate and differ by over 0.1 eV, it has the right order in 169 of 186 pairs, with a mean error of 47% of the mean difference. The measurements have errors too, and those of different laboratories sometimes differ severalfold. On the 67 that all three have, the median errors are 25% in r²SCAN+rVV10, 26% in PBEsol and 19% in RPBE.", "Against 26 measured adsorption energies of metal atoms, nearly all on metals, r²SCAN+rVV10's median error is 26% (0.53 eV; always guessing the measured median gives 15%), and it binds too strongly in 21. That misses our mark of 10%.", "A harder search from other starts, begun on another potential, was made for 24 random cases of this sort. It changed none of 31 barriers by over 0.03 eV, and 2 more had a value in only one of the searches. Rearranged structures are only met by chance, and it met one over 0.1 eV below the usual search's lowest in 1 of those cases. In one its lowest site was 1.6 eV (20%) higher.", "In 15 random cases on flat metals, two more layers with a finer k-mesh and more vacuum changed barriers by a mean of 0.01 eV (2% of their mean size) and at most 0.03 eV, and adsorption energies by a mean of 0.04 eV (1% or less of their mean size) and at most 0.14 eV. In 1 case the larger cell gave no barrier. In one more the two cells' lowest sites were unlike structures, 2.8 eV apart.", "In 11 random cases on flat metals, a wider cell changed barriers by a mean of 0.01 eV (3% of their mean size) and at most 0.07 eV, and adsorption energies by a mean of 0.04 eV (1% of their mean size) and at most 0.11 eV. In one more the two cells' lowest sites were unlike structures, 1.1 eV apart."], "meanings": "An adsorption energy is from the clean slab and the free atom, and is negative where the atom binds. A barrier for hopping is the highest saddle on the lowest route that was found from the adatom's lowest site to a copy of it, less that site's energy. A structure counts as rearranged, and not as a site, if an atom of the slab has left its place, or if the adatom lies over 2 Å below where it would touch the slab from above (by covalent radii). In an exchange the adatom takes a surface atom's place, and that atom becomes the adatom. Its barrier also counts from the lowest site.", "doubts": ["Some of these results are doubtful; see the notes after them."], "energies_eV": {"barrier for hopping, in the easiest direction": {"PBEsol": 0.532, "r²SCAN+rVV10": 0.579, "RPBE": 0.489}, "barrier for exchange with a surface atom": {"PBEsol": 0.679, "r²SCAN+rVV10": 0.677}, "adsorption energy": {"PBEsol": -5.059, "r²SCAN+rVV10": -3.915, "RPBE": -3.994}, "energy after an exchange, from the adatom's lowest site": {"PBEsol": -1.737}, "adsorption energy in the rearranged structure": {"PBEsol": -6.401}}, "not_found": ["The barrier for exchange with a surface atom isn't given in RPBE, as RPBE's lowest route ends halfway, with the two atoms sharing one place, and the rest of the way may be far higher. That route's top lies 0.79 eV above the site."], "agreement_between_methods": ["The barrier for hopping spans 0.090 eV among these 3 methods, or 17% of their mean size.", "The adsorption energy spans 1.144 eV among these 3 methods, or 26% of their mean size.", "Of the easiest hop and exchange, the easiest hop is lower in PBEsol and r²SCAN+rVV10.", "They agree on the sign of each energy that more than one of them gives."], "routes_in_PBEsol": {"barrier for hopping, in the easiest direction": "Routes of this height span the whole plane. On the corrected potential one of them has 5 moves, of 1.0, 0.5, 2.3, 0.5 and 1.0 Å, and advances by (-2.5, -4.4) Å.", "barrier for exchange with a surface atom": "On the corrected potential the Cu atom that is pushed out ends 3.0 Å from where the adatom was."}, "sites_and_saddles_in_PBEsol": {"lowest site": {"place": "an fcc hollow (above no atom of the second layer)", "nearest_neighbours_A": "1 W at 2.17", "height_over_the_clean_slab's_outermost_atom_A": 1.72, "most_displaced_atom_of_the_slab": "Cu, by 0.19 Å", "adatom's_Bader_charge_e": 0.3, "adatom's_Hirshfeld_moment_muB_along_the_top_layer's": 0.0, "change_in_the_work_function_eV": -0.68, "atoms_around_the_adatom_A": "Mo 0.00 0.00 0.00; W -1.25 -0.72 -1.62; Cu -0.09 1.63 -1.78; Cu 1.37 -0.89 -1.78; Cu 2.41 1.39 -1.59; Cu -2.54 1.48 -1.65; Cu 0.01 -2.94 -1.65; Cu 1.23 0.71 -3.79; Cu -1.28 0.73 -3.84; Cu 0.00 -1.48 -3.84"}, "saddle of the hop": {"energy_over_the_lowest_site_eV": 0.532, "nearest_neighbours_A": "1 Cu at 2.28, 2 W at 2.54, 1 Cu at 2.67, 1 Cu at 2.68", "height_over_the_clean_slab's_outermost_atom_A": 1.45, "most_displaced_atom_of_the_slab": "Cu, by 0.78 Å", "adatom's_Bader_charge_e": 0.24, "adatom's_Hirshfeld_moment_muB_along_the_top_layer's": 0.0, "change_in_the_work_function_eV": -0.48, "adatom's_rough_share_of_the_motion_along_the_path": 0.67, "atoms_around_the_adatom_A": "Mo 0.00 0.00 0.00; Cu -0.73 -0.42 -2.12; W -1.39 1.78 -1.16; W 0.85 -2.10 -1.16; Cu 1.08 2.04 -1.35; Cu 2.31 -0.09 -1.35; Cu -1.67 -2.44 -1.18; Cu -2.95 -0.23 -1.19; Cu 1.00 -0.93 -3.58; Cu -0.30 1.33 -3.58"}, "saddle of the exchange": {"energy_over_the_lowest_site_eV": 0.679, "nearest_neighbours_A": "1 W at 2.25, 1 Cu at 2.35, 1 Cu at 2.36", "height_over_the_clean_slab's_outermost_atom_A": 1.64, "most_displaced_atom_of_the_slab": "Cu, by 1.53 Å, with its neighbours 1 Cu at 2.29, 1 Mo at 2.36, 1 Cu at 2.41, 1 W at 2.52, 1 W at 2.72 Å", "adatom's_Bader_charge_e": 0.31, "adatom's_Hirshfeld_moment_muB_along_the_top_layer's": 0.0, "change_in_the_work_function_eV": -0.51, "adatom's_rough_share_of_the_motion_along_the_path": 0.44, "atoms_around_the_adatom_A": "Mo 0.00 0.00 0.00; W 1.34 -1.11 -1.42; Cu 0.58 1.26 -1.89; Cu -0.99 -2.10 -0.42; Cu -1.96 1.05 -1.58; Cu 3.00 0.92 -1.63; W -3.04 -1.21 -1.58; Cu -0.75 0.20 -3.67; W -0.79 3.29 -1.67; Cu 0.50 -3.51 -1.69; Cu 1.74 3.22 -1.64; Cu 1.75 0.23 -3.76"}, "end of the exchange": {"energy_over_the_lowest_site_eV": -1.737, "nearest_neighbours_A": "1 W at 2.35, 1 W at 2.49, 1 Cu at 2.50", "height_over_the_clean_slab's_outermost_atom_A": 0.12, "most_displaced_atom_of_the_slab": "Cu, by 2.59 Å, with its neighbours 1 Cu at 2.44, 1 W at 2.50, 1 Mo at 2.50 Å", "place": "in the place of the atom that it pushed out", "adatom's_Bader_charge_e": 0.33, "adatom's_Hirshfeld_moment_muB_along_the_top_layer's": 0.0, "change_in_the_work_function_eV": -0.31, "atoms_around_the_adatom_A": "Mo 0.00 0.00 0.00; W 2.35 0.01 -0.06; W -2.49 0.01 -0.06; Cu -1.30 -0.93 1.93; Cu 1.23 -2.27 -0.05; Cu 1.24 2.29 -0.09; Cu -1.33 2.27 -0.11; Cu -1.33 -2.28 -0.09; Cu 1.21 -0.70 -2.24; Cu -0.04 1.51 -2.21; Cu -1.30 -0.69 -2.23; Cu -0.05 -2.87 -2.20; Cu 2.47 1.50 -2.22; Cu -2.56 1.50 -2.23"}, "other site 1": {"energy_over_the_lowest_site_eV": 0.037, "place": "0.7 Å from an fcc hollow (above no atom of the second layer)", "nearest_neighbours_A": "1 W at 2.16", "height_over_the_clean_slab's_outermost_atom_A": 1.7, "most_displaced_atom_of_the_slab": "Cu, by 0.69 Å", "adatom's_Bader_charge_e": 0.27, "adatom's_Hirshfeld_moment_muB_along_the_top_layer's": 0.0, "change_in_the_work_function_eV": -0.49, "atoms_around_the_adatom_A": "Mo 0.00 0.00 0.00; W -0.86 -0.50 -1.91; Cu 1.91 -0.39 -1.65; Cu 0.61 1.85 -1.65; Cu 0.68 -2.51 -1.43; Cu -1.84 1.85 -1.43; Cu -1.87 -2.61 -1.02; Cu -3.20 -0.31 -1.02; Cu 3.15 1.82 -1.65; Cu 0.67 -1.11 -3.85; Cu -0.63 1.14 -3.85"}, "other site 2": {"energy_over_the_lowest_site_eV": 0.033, "place": "an hcp hollow (above an atom of the second layer)", "nearest_neighbours_A": "1 W at 2.17", "height_over_the_clean_slab's_outermost_atom_A": 1.72, "most_displaced_atom_of_the_slab": "Cu, by 0.23 Å", "adatom's_Bader_charge_e": 0.3, "adatom's_Hirshfeld_moment_muB_along_the_top_layer's": 0.0, "change_in_the_work_function_eV": -0.66, "atoms_around_the_adatom_A": "Mo 0.00 0.00 0.00; W -1.33 0.78 -1.52; Cu -0.17 -1.56 -1.83; Cu 1.27 0.94 -1.83; Cu 2.28 -1.31 -1.62; Cu -2.64 -1.42 -1.66; Cu -0.09 3.00 -1.66; Cu -0.09 0.06 -3.81; W 1.18 -3.59 -1.72; W 3.70 0.79 -1.72"}, "rearranged structure": {"energy_over_the_lowest_site_eV": -1.342, "nearest_neighbours_A": "1 Cu at 2.40, 2 W at 2.44, 2 Cu at 2.62", "height_over_the_clean_slab's_outermost_atom_A": 1.04, "most_displaced_atom_of_the_slab": "Cu, by 1.67 Å, with its neighbours 1 Cu at 2.27, 2 Cu at 2.33, 2 Cu at 2.37, 1 Mo at 2.40, 1 W at 2.53, 1 W at 2.71, 1 W at 2.72 Å", "adatom's_Bader_charge_e": 0.25, "adatom's_Hirshfeld_moment_muB_along_the_top_layer's": 0.0, "change_in_the_work_function_eV": -0.2, "atoms_around_the_adatom_A": "Mo 0.00 0.00 0.00; Cu 1.62 0.94 -1.49; W 1.37 -1.73 -1.04; W -0.81 2.05 -1.04; Cu -2.44 0.10 -0.94; Cu -1.14 -2.16 -0.94; Cu 1.46 2.65 0.08; Cu 3.03 -0.06 0.08; Cu -0.96 -0.55 -2.88; Cu 0.21 1.60 -3.27; Cu 1.49 -0.61 -3.28; Cu -2.31 1.56 -3.13; Cu 0.20 -2.78 -3.13"}}, "in_the_other_searches": {"r²SCAN+rVV10": {"lowest site": {"nearest_neighbours_A": "1 W at 2.21", "size_of_the_adatom's_moment_muB": 1.82}, "saddle of the easiest hop": {"nearest_neighbours_A": "1 Cu at 2.33, 1 W at 2.58, 1 W at 2.59, 2 Cu at 2.68", "size_of_the_adatom's_moment_muB": 1.51}}, "RPBE": {"lowest site": {"place": "0.7 Å from the site atop an atom", "nearest_neighbours_A": "1 W at 2.19", "size_of_the_adatom's_moment_muB": 1.16}, "saddle of the easiest hop": {"nearest_neighbours_A": "1 W at 2.23, 1 Cu at 2.42", "size_of_the_adatom's_moment_muB": 0.46}}}, "clean_surface": {"work_function_eV": {"PBEsol": 4.82, "r²SCAN+rVV10": 4.92, "RPBE": 4.63}, "top_layer's_d_band_centre_from_the_Fermi_level_eV": {"PBEsol": {"Cu": -3.04, "W": -0.66}}, "largest_Hirshfeld_moment_of_an_atom_muB": {"PBEsol": 0.5, "r²SCAN+rVV10": 1.25, "RPBE": 1.14}}, "free_atom": {"moment_muB": {"PBEsol": 6.0, "r²SCAN+rVV10": 6.0, "RPBE": 6.0}}, "notes_on_the_results": {"doubts": ["The search in r²SCAN+rVV10 ended with a site or path that DFT hadn't converged and that might change a barrier.", "In r²SCAN+rVV10 the routes are those of an earlier round of the search. The last round's corrected potential lost one of them, or put its site or top at a point that DFT hadn't converged, within 0.1 eV.", "RPBE converged on a lower minimum than the one given, which the search's last paths don't include, so it may have missed a lower site.", "The search met a structure in which the atom has gone beneath the surface, or displaced or reacted with its atoms, and which is 1.34 eV lower in PBEsol, 1.55 eV lower in r²SCAN+rVV10 and 0.98 eV lower in RPBE. So any barriers are those of a metastable adatom, and the barrier to that structure, which wasn't calculated, may be lower.", "In PBEsol, r²SCAN+rVV10 and RPBE a path between sites that is lower than the hop leads down into a rearranged structure, on the corrected potential. It wasn't counted as a hop, so the atom may well sink or react before it hops, and no rates are given.", "For the saddle of the exchange, the program warned in r²SCAN+rVV10 that it couldn't confirm the electronic state as the lowest.", "The methods give the adatom unlike spins at its lowest site, with 0.0 μB in PBEsol, 1.8 μB in r²SCAN+rVV10 and 1.2 μB in RPBE."]}, "run_times": ["r²SCAN+rVV10 relaxation of a bulk metal in the DFT code (1 atoms): 8 s on 8 vCPUs (AMD EPYC).", "r²SCAN+rVV10 relaxation of a clean slab (64 atoms): 583 s on 16 vCPUs (AMD EPYC).", "PBEsol relaxation of a bulk metal in the DFT code (1 atoms): 7 s on 8 vCPUs (AMD EPYC).", "PBEsol relaxation of a clean slab, 2 runs (64 atoms): 58 to 523 s each on 16 vCPUs (AMD EPYC).", "search for sites and paths on the learned potential PET-MAD-S v1.6.0 (65 atoms): 281 s on 8 vCPUs (Intel Xeon).", "PBEsol single points that steer the search in the DFT code, 10 runs (65 atoms): 224 to 788 s each on 16 vCPUs (AMD EPYC, AMD EPYC 9755, Intel Xeon).", "search for sites and paths on the learned potential PET-OMAD-S v1.0.0, corrected to the DFT points so far, 45 runs (65 atoms): 158 to 979 s each on 8 vCPUs (AMD EPYC, Intel Xeon).", "PBEsol points that settle a minimum, and its search for lower states, in the DFT code, 6 runs (65 atoms): 382 to 1,234 s each on 16 vCPUs (AMD EPYC, Intel Xeon).", "PBEsol points that settle a saddle, and its search for lower states, in the DFT code, 3 runs (65 atoms): 532 to 795 s each on 16 vCPUs (AMD EPYC, AMD EPYC 9755).", "PBEsol single point of a clean slab, with the search for lower states, in the DFT code (64 atoms): 554 s on 16 vCPUs (AMD EPYC).", "PBEsol states of a free atom in the DFT code (1 atoms): 10 s on 8 vCPUs (AMD EPYC).", "PBEsol single points for the adatom's vibrations in the DFT code, 2 runs (65 atoms): 285 to 310 s each on 16 vCPUs (AMD EPYC, AMD EPYC 9755).", "r²SCAN+rVV10 single point of a clean slab, with the search for lower states, in the DFT code (64 atoms): 303 s on 16 vCPUs (AMD EPYC).", "r²SCAN+rVV10 states of a free atom in the DFT code (1 atoms): 25 s on 8 vCPUs (AMD EPYC).", "r²SCAN+rVV10 points that settle a minimum, and its search for lower states, in the DFT code, 7 runs (65 atoms): 734 to 2,791 s each on 16 vCPUs (AMD EPYC, AMD EPYC 9755, Intel Xeon).", "r²SCAN+rVV10 points that settle a saddle, and its search for lower states, in the DFT code, 6 runs (65 atoms): 876 to 3,680 s each on 16 vCPUs (AMD EPYC, AMD EPYC 9755, Intel Xeon, Intel Xeon 6975P-C).", "r²SCAN+rVV10 single points that steer the search in the DFT code, 7 runs (65 atoms): 246 to 980 s each on 16 vCPUs (AMD EPYC, AMD EPYC 9755, Intel Xeon).", "RPBE relaxation of a bulk metal in the DFT code (1 atoms): 6 s on 8 vCPUs (AMD EPYC).", "RPBE relaxation of a clean slab, 2 runs (64 atoms): 55 to 228 s each on 16 vCPUs (AMD EPYC).", "RPBE single point of a clean slab, with the search for lower states, in the DFT code (64 atoms): 483 s on 16 vCPUs (AMD EPYC).", "RPBE states of a free atom in the DFT code (1 atoms): 9 s on 8 vCPUs (AMD EPYC).", "RPBE points that settle a minimum, and its search for lower states, in the DFT code, 6 runs (65 atoms): 593 to 5,772 s each on 16 vCPUs (AMD EPYC, Intel Xeon).", "RPBE points that settle a saddle, and its search for lower states, in the DFT code, 10 runs (65 atoms): 535 to 6,223 s each on 16 vCPUs (AMD EPYC, AMD EPYC 9755, Intel Xeon, Intel Xeon 6975P-C).", "RPBE single points that steer the search in the DFT code, 6 runs (65 atoms): 394 to 659 s each on 16 vCPUs (AMD EPYC, AMD EPYC 9R45, Intel Xeon, Intel Xeon Platinum 8488C).", "RPBE points that settle a saddle, and its search for lower states, in the DFT code, 13 runs (65 atoms): 34 to 119 s each on one H100.", "PBEsol points that settle a minimum, and its search for lower states, in the DFT code (65 atoms): 43 s on one H100.", "r²SCAN+rVV10 points that settle a saddle, and its search for lower states, in the DFT code, 4 runs (65 atoms): 48 to 83 s each on one H100.", "r²SCAN+rVV10 single points that steer the search in the DFT code, 6 runs (65 atoms): 17 to 37 s each on one H100.", "r²SCAN+rVV10 points that settle a minimum, and its search for lower states, in the DFT code, 2 runs (65 atoms): 47 to 62 s each on one H100.", "RPBE single points that steer the search in the DFT code, 5 runs (65 atoms): 25 to 60 s each on one H100.", "RPBE points that settle a minimum, and its search for lower states, in the DFT code, 4 runs (65 atoms): 63 to 75 s each on one H100."]}